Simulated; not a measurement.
{"formula": "Sc3Hf2In3", "space_group": "Immm", "property": "a calculation that gave no result", "of": {"calculation": "magnetocrystalline anisotropy", "settings": {"functional": "r2SCAN", "self-consistent": false}}, "method": {"name": "magnetocrystalline anisotropy, for the crystal as relaxed in r²SCAN", "program": "dft"}, "caution": "The crystal's structure or ground state is in some doubt; see the notes after the results.", "structure": {"cell": {"a": 3.491, "b": 4.995, "c": 20.549}, "sites": [["Sc", "2a", 0, 0, 0], ["Sc", "4j", 0.5, 0, 0.3742], ["Hf", "4i", 0, 0, 0.2483], ["In", "2c", 0.5, 0.5, 0], ["In", "4j", 0.5, 0, 0.128]], "relaxed_in": "r²SCAN", "starting_structure": "a calculated one from the Alexandria database"}, "ground_state": {"method": "r²SCAN", "program": "dft", "energy_above_hull_meV_per_atom": 62, "magnetic_order": "antiferromagnetic"}, "notes_on_the_results": {"notes": ["The anisotropy is not settled, since the spins' response to spin–orbit coupling could not be solved.", "The remaining notes are on the crystal's structure and ground state.", "Only some starts reach its moments, and DFT often gives such a metal moments that the real one lacks, so this one's may not be real."]}, "run_times": {"this_calculation": ["r²SCAN single point with force-theorem magnetic anisotropy, stopped by an error, 2 runs (16 atoms, 120 k-points, spin-polarised): 2.1 to 5.5 min each on 16 vCPUs (AMD EPYC)."]}}